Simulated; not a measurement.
{"formula": "Cs2AgVS4", "space_group": "Fddd", "property": "lattice thermal conductivity", "of": {"temperature_K": 300}, "method": {"name": "the phonons' Boltzmann equation with three-phonon, four-phonon and isotope scattering, and wave-like tunnelling between branches, on forces from r²SCAN+rVV10", "program": "The DFT code, phono3py 4.13 and FourPhonon 1.3, with our own scripts for the force constants", "known_error": "In our test of r²SCAN near 300 K on 7 crystals with such strongly damped phonons, it was typically a factor of 1.4 from the measured value, and mostly too low."}, "notes": ["The conductivity is a mean over directions, for the perfect lattice as it is at 0 K, whether or not that survives to this temperature.", "The force constants were fitted to the forces in 86 randomly displaced supercells, with Born charges found by perturbation theory with r²SCAN.", "The strongest bonds set the cubic forces' share, which says little of a loosely held atom.", "The carriers' medians are weighted by the heat that each mode carries, and that of the free path needn't be the product of the other two. These medians follow whichever modes still carry the heat, so more scattering can raise them.", "The carriers' speed along a direction is only its part that way, and the figures that name no direction are of the mean.", "Branches are counted from the lowest at each wavevector.", "The phonons' mesh has 540 wavevectors, and a listed mode's share of the heat is that of all its equivalent wavevectors together. The modes nearest Γ also stand for the longer waves that the mesh misses, so their shares, and those of the lowest frequencies, depend on the mesh. The four-phonon rates are sampled at random, so the lifetime and share of a mode that is scattered mostly that way can be far off.", "Tunnelling between branches is in the conductivity, and is left out of the shares of the heat and of the medians.", "Wavevectors q are in the reciprocal axes of the conventional cell.", "The remaining notes are on the crystal's structure and ground state.", "r²SCAN+rVV10 puts Cu's and Ag's filled d levels too high, so such a compound's gap is typically 0.6 to 1.1 eV too narrow, and can close."], "caution": "Some of these results are doubtful; see the notes after them.", "values": {"conductivity_W_per_m_K": 0.43, "conductivity_by_axis_W_per_m_K": {"a": 0.65, "b": 0.33, "c": 0.32}, "isotopically_pure_conductivity_W_per_m_K": 0.43, "conductivity_in_100_nm_grains_W_per_m_K": 0.39, "conductivity_by_axis_within_one_100_nm_grain_W_per_m_K": {"a": 0.59, "b": 0.31, "c": 0.27}, "frequency_below_which_heat_is_carried_in_100_nm_grains_cm-1": {"50%": 31, "90%": 99}, "percent_of_heat_by_the_lowest_three_branches_in_100_nm_grains": 38, "lattice_thermal_diffusivity_mm2_per_s": 0.35, "isochoric_heat_capacity_MJ_per_m3_K": 1.25, "heat_carriers": {"median_free_path_nm": 4.7, "median_speed_km_per_s": 1.4, "median_lifetime_ps": 3.8, "percent_of_heat_capacity_that_carries_half_the_heat": 1.5}, "heat_carriers_along_the_best_direction": {"median_speed_km_per_s": 1.3, "median_lifetime_ps": 2.8, "percent_of_heat_capacity_that_carries_half_the_heat": 1.4}, "heat_carriers_along_the_worst_direction": {"median_speed_km_per_s": 0.97, "median_lifetime_ps": 9.2, "percent_of_heat_capacity_that_carries_half_the_heat": 0.16}, "frequency_below_which_heat_is_carried_cm-1": {"50%": 27, "90%": 98}, "percent_of_heat_by_frequency_cm-1": {"0 to 20": 31, "20 to 40": 34, "40 to 60": 12, "60 to 80": 4, "80 to 100": 12, "100 to 120": 2, "over 120": 4}, "percent_of_heat_by_branch": {"1": 23, "2": 12, "3": 7, "4": 15, "5": 6, "6": 2, "7 to 48": 35}, "modes_that_carry_the_most_heat": [{"branch": 4, "at": "q = (1/9, 0, 0)", "equivalent_wavevectors": 2, "frequency_cm-1": 24, "speed_km_per_s": 3.4, "lifetime_ps": 14, "percent_of_heat": 3.6}, {"branch": 1, "at": "q = (1/9, 0, 1/3)", "equivalent_wavevectors": 4, "frequency_cm-1": 13, "speed_km_per_s": 2.1, "lifetime_ps": 22, "percent_of_heat": 3.2}, {"branch": 3, "at": "q = (0, 0, 1/3)", "equivalent_wavevectors": 2, "frequency_cm-1": 12, "speed_km_per_s": 2.6, "lifetime_ps": 29, "percent_of_heat": 3.0}, {"branch": 2, "at": "q = (1/9, 1/5, 1/3)", "equivalent_wavevectors": 8, "frequency_cm-1": 16, "speed_km_per_s": 1.7, "lifetime_ps": 14, "percent_of_heat": 2.4}, {"branch": 1, "at": "q = (1/9, 1/5, 0)", "equivalent_wavevectors": 4, "frequency_cm-1": 10, "speed_km_per_s": 1.4, "lifetime_ps": 34, "percent_of_heat": 2.4}, {"branch": 4, "at": "q = (1/9, 1/5, 0)", "equivalent_wavevectors": 4, "frequency_cm-1": 27, "speed_km_per_s": 3.0, "lifetime_ps": 7.8, "percent_of_heat": 2.3}, {"branch": 1, "at": "q = (0, 1/5, 1/3)", "equivalent_wavevectors": 4, "frequency_cm-1": 9, "speed_km_per_s": 1.3, "lifetime_ps": 44, "percent_of_heat": 2.2}, {"branch": 4, "at": "q = (1/9, 0, 1/3)", "equivalent_wavevectors": 4, "frequency_cm-1": 24, "speed_km_per_s": 2.7, "lifetime_ps": 8.4, "percent_of_heat": 2.0}], "heat_capacity_weighted_anharmonic_linewidth_percent_of_frequency": 6.2, "cubic_forces_at_classical_thermal_displacements_percent_of_harmonic": 21, "four_phonon_percent_of_heat_carrying_phonons_scattering": 29, "tunnelling_percent_of_conductivity": 26}, "structure": {"origin_choice": 2, "cell": {"a": 5.812, "b": 13.916, "c": 23.981}, "sites": [["Cs", "16g", 0.125, 0.125, 0.4448], ["Ag", "8a", 0.125, 0.125, 0.125], ["V", "8b", 0.125, 0.125, 0.625], ["S", "32h", 0.0799, 0.2823, 0.9283]], "relaxed_in": "r²SCAN+rVV10", "starting_structure": "a measured one from the Crystallography Open Database"}, "ground_state": {"method": "r²SCAN+rVV10", "program": "dft", "energy_above_hull_meV_per_atom": 0, "magnetic_order": "none"}, "notes_on_the_results": {"notes": ["The conductivity would be 43% higher without four-phonon scattering, and unchanged in the relaxation-time approximation.", "Our own correction for the longest sound waves, which phono3py's mesh samples poorly, gives 9% of the conductivity.", "The grains' walls are taken to scatter every phonon. The conductivity in grains includes 0.11 W/(m K) of tunnelling, which was calculated again with the walls' scattering added to the modes' widths. The values by axis within one grain include tunnelling.", "Tunnelling isn't calculated again for the mean values without four-phonon scattering and with one isotope of each element, but is held at 0.11 W/(m K).", "By the fitted force constants, the lowest optical mode at Γ is 10 cm⁻¹, with 78% of its kinetic energy on Cs and 16% on S; and the lowest mode of the waves that double the cell, at the zone-boundary point q = (0, 0, 1), is 9 cm⁻¹, with 50% of its kinetic energy on Cs, 23% on S and 18% on Ag. Under 40 cm⁻¹ the fit can be off by tens of cm⁻¹, and can hide a weak instability. A mode can be low because its atoms are heavy, so these shares needn't show which atom is held most loosely.", "At 300 K its phonons are strongly damped. Heat then also shifts their frequencies, which is left out, and can change the value by a third or more.", "In its harmonic spectrum, by frozen waves, a mode at Γ or on the zone's boundary is too soft, beside the calculation's noise, to be sure of its frequency or that it's real."]}, "run_times": {"this_property": ["Drawing of randomly displaced supercells: 2 s on 4 vCPUs (AMD EPYC).", "r²SCAN+rVV10 single point, 90 runs: from 10 s (48 atoms, 6 k-points) to 58 s (80 atoms, 12 k-points) on 16 vCPUs (AMD EPYC), summing to 31 min.", "r²SCAN DFPT permittivity and Born charges with their ground state (16 atoms, 40 k-points, further k-points of its own for the field's response): 18 s on 16 vCPUs (Intel Xeon).", "phono3py and FourPhonon, phonon Boltzmann transport with three-phonon scattering and randomly sampled four-phonon processes, after a fit of force constants to given forces (16 atoms, 540 three-phonon q-points): 5.3 min on 16 vCPUs (AMD EPYC).", "Together these used 9.8 vCPU-hours."]}}